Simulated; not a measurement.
{"formula": "Cu2ZrTe3", "space_group": "C2/m", "property": "point defect", "of": {"defect": "interstitial H"}, "method": {"name": "r²SCAN+rVV10 supercell at one k-point, searched from several starting structures in PBEsol, corrected for its size, and set against HSE06's band edges", "program": "VASP 6.6.1, with our DFT code for the band edges and the permittivity, and pydefect 0.10.1 for the correction", "known_error": "Hydrogen's levels were 0.07 eV from measured ones on average in eight semiconductors; formation energies were 0.5 eV off for Schottky and Frenkel pairs, nearly all in halides, and a like calculation of neutral oxygen vacancies was 0.8 eV off; those tests had no host whose gap r²SCAN closes."}, "notes": ["H₂ is taken as no richer than at 1000 K and 1 bar, and all else is at 0 K.", "The remaining notes are on the crystal's structure and ground state.", "r²SCAN+rVV10 puts Cu's and Ag's filled d levels too high, so such a compound's gap is typically 0.6 to 1.1 eV too narrow, and can close."], "caution": "Some of these results are doubtful; see the notes after them.", "structure": {"cell": {"a": 20.375, "b": 4.062, "c": 7.289, "beta": 98.83}, "sites": [["Cu", "4i", 0.0487, 0, 0.1482], ["Cu", "4i", 0.2857, 0, 0.576], ["Zr", "4i", 0.3539, 0, 0.9493], ["Te", "4i", 0.079, 0, 0.8171], ["Te", "4i", 0.2499, 0, 0.2204], ["Te", "4i", 0.4154, 0, 0.6372]], "relaxed_in": "r²SCAN+rVV10", "starting_structure": "a calculated one from the Materials Project"}, "values": {"host_band_gap_eV": 0.3, "stable_charges": [0, -1], "transition_levels": [{"charges": "0/-1", "above_valence_band_eV": 0.07, "below_conduction_band_eV": 0.23}], "formation_energy_with_fermi_level_at_valence_band_top_eV": {"+1": 1.64, "0": 1.58, "-1": 1.65}, "formation_energy_with_fermi_level_in_mid_gap_eV": 1.5, "growth_for_these_energies": {"favours_the_defect": "most", "chemical_potentials_from_elements_at_0_K_eV": {"H": -0.71}, "in_equilibrium_with": ["H₂ gas at 1000 K and 1 bar"]}, "unpaired_electrons": {"0": 1, "-1": 0}}, "ground_state": {"method": "r²SCAN+rVV10", "program": "our DFT code", "energy_above_hull_meV_per_atom": 0, "magnetic_order": "none"}, "notes_on_the_results": {"notes": ["Charges from +1 to −1 were calculated, in a supercell of 48 atoms whose images lie 10.9 Å apart. There, at one mean-value k-point, away from Γ, VASP relaxed twelve defect structures with PBEsol, and then, with r²SCAN+rVV10, the best at each charge that the defect held. A relaxation stops, often at its first step in the second functional, once it is predicted to gain under 4 meV more in the first or 8 meV in the second, and that gain is counted. One that runs out of steps may have up to 50 meV left. The size correction (after Kumagai and Oba) uses a static permittivity of 11 to 21 by axis, from our DFT code's perturbation theory with r²SCAN. That functional gives this crystal next to no gap, so the permittivity is a rough one, from a coarse k-mesh that avoids the points of high symmetry, and with the response to a field in HSE06.", "Aligned by the mean electrostatic potential, HSE06's valence-band top lies 0.29 eV below r²SCAN+rVV10's, and its conduction-band bottom 0.02 eV above r²SCAN+rVV10's, whose bands overlap by 0.01 eV with the supercell's settings. Since its bands meet or nearly do, r²SCAN+rVV10's edges needn't be the same states as HSE06's, so whatever rests on them is rough. Spin–orbit coupling is left out, and may narrow that gap by up to a few tenths of an eV. Unless it is said below, a deep level stays put while those edges move, so its depth changes by that edge's shift.", "No positive state was found to be stable in the gap (though the crossing (+1/0) lies only 0.07 eV inside the valence band).", "At a charge of 0, with one unpaired electron and 32% of the atoms' spin on one Cu and two Te, it has 1 Cu at 1.63 Å and 2 Zr at 2.07 Å. At a charge of −1, it has 1 Cu at 1.80 Å and 2 Zr at 1.94 Å.", "At a charge of +1 it or the atoms near it can rearrange, but the best such structure that was found misses being stable by 0.07 eV where it comes nearest: it has 2 Cu at 1.61 Å.", "The level (0/−1) lies inside r²SCAN's own valence band, and would leave the gap if it moved with that edge to HSE06's. Only its likeliest places were calculated, so a lower one may have been missed. Only the nearest neighbours are listed, so longer bonds may be left out."]}, "run_times": {"this_property": ["Our DFT code, r²SCAN single point (12 atoms, 36 k-points): 10 s on 4 vCPUs (AMD EPYC).", "Our DFT code, r²SCAN single point (12 atoms, 360 k-points): 16 s on 16 vCPUs (AMD EPYC).", "Our DFT code, r²SCAN single point with band energies, 3 runs (12 atoms, 160 k-points): from 10 s (bands at 21 k-points) to 22 s (bands at 233 k-points) on 16 vCPUs (AMD EPYC), summing to 43 s.", "Our DFT code, r²SCAN single point with band energies (12 atoms, 80 k-points, bands at 4 k-points): 20 s on 4 vCPUs (AMD EPYC).", "Our DFT code, HSE06 single point with band energies, 4 runs (12 atoms, 64 k-points): from 6.2 min (bands at 3 k-points) to 8.2 min (bands at 11 k-points) on 16 vCPUs (AMD EPYC), summing to 30 min.", "Our DFT code, HSE06 single point (12 atoms, 64 k-points): 3.6 min on 16 vCPUs (AMD EPYC).", "Our DFT code, r²SCAN DFPT permittivity and Born charges with their ground state, stopped by an error (12 atoms, 36 k-points): 4.5 min on 16 vCPUs (AMD EPYC).", "Our DFT code, HSE06 DFPT permittivity and Born charges with their ground state (12 atoms, 36 k-points): 46 min on 32 vCPUs (AMD EPYC).", "Our DFT code, r²SCAN DFPT Γ-point phonons with their ground state (12 atoms, 36 k-points): 19 min on 16 vCPUs (AMD EPYC).", "pydefect, finite-size charge corrections, 12 runs: 2 to 4 s each on 4 vCPUs (AMD EPYC), summing to 33 s.", "Its runs, timed or not, include those on the perfect crystal, and any on an element, but not those behind its hull of competing phases."]}}